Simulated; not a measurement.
{"formula": "NdFe4Sb12", "space_group": "Im-3", "property": "Bader charges", "method": {"name": "r²SCAN, with Bader's analysis of the density", "program": "our DFT code", "known_error": "In our tests on ten compounds of lanthanides with 4f in the core, our DFT code's charge on the lanthanide was 0.03 to 0.08 e higher than VASP's, and no other element's differed by more."}, "notes": ["A Bader charge is not an oxidation state: in a salt it's usually smaller, and in an alloy it also counts how the atoms share the space.", "Our own script averages the atoms' charges, and gives any maximum of the density on a bond between two like atoms of a non-metal or metalloid to those atoms.", "Electrons between the atoms, as in an electride, count as an atom's unless the density has a maximum there.", "The values leave out spin–orbit coupling.", "The remaining notes are on the crystal's structure and ground state.", "Nd is calculated as trivalent, with its 4f electrons held in the core, so their moment and levels are left out. Its PAW file is pslibrary's, regenerated with an added f projector that was set by agreement with VASP.", "r²SCAN puts the magnetic metals Cr, Fe and Co too low in energy beside many of their compounds, so one that has been made can seem unstable, most of all where that element is among its competing phases.", "r²SCAN can give a metal moments that are too large, or that the real one lacks, and can choose the wrong order."], "structure": {"cell": {"a": 9.175}, "sites": [["Nd", "2a", 0, 0, 0], ["Fe", "8c", 0.25, 0.25, 0.25], ["Sb", "24g", 0, 0.1606, 0.3354]], "relaxed_in": "r²SCAN", "starting_structure": "a calculated one from the Materials Project"}, "values": {"mean_charges_e": {"Nd": 1.52, "Fe": -0.04, "Sb": -0.11}, "mean_basin_volumes_Å3": {"Nd": 21.3, "Fe": 13.4, "Sb": 25.9}}, "ground_state": {"method": "r²SCAN", "program": "our DFT code", "energy_above_hull_meV_per_atom": 63, "magnetic_order_without_4f_moments": "antiferromagnetic"}, "run_times": {"this_property": ["Our DFT code, r²SCAN single point with Bader charges (34 atoms, 128 k-points, spin-polarised): 1.7 min on 16 vCPUs (AMD EPYC)."]}}